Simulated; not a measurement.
{"formula": "TlGdAgTe3", "space_group": "Cmcm", "property": "electric field gradients and quadrupole couplings", "method": {"name": "r²SCAN+rVV10", "program": "dft", "known_error": "In our tests on 74 crystals, none a known magnet or with a U, 83 quadrupole couplings lay typically 10% from the measured ones, but small ones can be far off, and in four salts with nearly degenerate d orbitals Fe's Mössbauer splittings were mostly 1.6 to 3 times too large."}, "notes": ["The gradients are for atoms at rest. Vzz is the tensor's principal value of largest size. A coupling is the size of eQVzz/h, for the isotope's tabulated quadrupole moment Q (Stone, IAEA, INDC(NDS)-0833, 2021). A site's number counts its element's sites in the structure's order.", "Spin–orbit coupling is left out, which can move the gradients at and beside Tl, Gd and Te. In our tests it moved some heavy elements' by next to nothing, and Bi's in Bi₂Se₃ by over half.", "The gradient at Gd is less sure than the known error says: in our tests on three metals, Gd's was 0.4 to 1.6 times the measured one.", "We haven't compared a gradient at Tl with measurement, so the known error doesn't cover it.", "The gradients are those of the magnetic state, whose order, uneven filling of the orbitals or slight distortion can give a site a gradient or an asymmetry that the structure's symmetry forbids. Where it makes a site's atoms differ, the largest is given. An NQR line leaves out the hyperfine field of that order, which would split it."], "caution": "Some of these results are doubtful; see the notes after them.", "values": {"sites": {"Tl": {"Vzz_1e21_V_per_m2": -3.33, "asymmetry": 0.54}, "Ag": {"Vzz_1e21_V_per_m2": -3.94, "asymmetry": 0.75}, "Gd": {"Vzz_1e21_V_per_m2": 5.59, "asymmetry": 0.58, "Vzz_axis": "along c", "isotope": "155Gd", "quadrupole_coupling_size_MHz": 172, "highest_NQR_line_MHz": 90.6}, "Te1": {"Vzz_1e21_V_per_m2": -20.4, "asymmetry": 0.48}, "Te2": {"Vzz_1e21_V_per_m2": 15.4, "asymmetry": 0.13}}}, "structure": {"cell": {"a": 4.261, "b": 15.079, "c": 11.495}, "sites": [["Tl", "4c", 0, 0.2408, 0.25], ["Ag", "4c", 0, 0.5374, 0.25], ["Gd", "4a", 0, 0, 0], ["Te", "4c", 0, 0.9188, 0.25], ["Te", "8f", 0, 0.3573, 0.5522]], "relaxed_in": "r²SCAN+rVV10", "starting_structure": "a calculated one from the Open Quantum Materials Database"}, "ground_state": {"method": "r²SCAN+rVV10", "program": "dft", "energy_above_hull_meV_per_atom": 62, "magnetic_order": "antiferromagnetic", "kind_of_order_is_decided_in_this_method": false}, "notes_on_the_results": {"notes": ["At Tl, Ag, Te1 and Te2, a coarser mesh of k-points may change the gradient by up to a quarter, or by 0.04 × 10²¹ V/m² where it is small.", "The remaining notes are on the crystal's structure and ground state.", "The magnetic order is undecided, since the lowest states are too close to rank with confidence.", "r²SCAN+rVV10 can choose the wrong magnetic order in a metal."]}, "run_times": {"this_property": ["r²SCAN+rVV10 single point with electric field gradients, 2 runs (24 atoms, spin-polarised): 7.5 min (240 k-points) and 8.4 min (144 k-points) on 16 vCPUs (Intel Xeon)."]}}